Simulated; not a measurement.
{"formula": "Rb2CdPuS4", "space_group": "P2/m", "property": "refractive index and optical absorption", "method": {"name": "r²SCAN+rVV10 by independent particles, moved to HSE06's gap, without excitons, local fields, phonons or spin–orbit coupling", "program": "dft", "known_error": "We have no test on magnets, and in our tests on 54 other crystals with direct gaps over 1.2 eV, it missed the refractive index measured below the gap by 3% on average."}, "notes": ["In a magnet one shift for all transitions is crude, and those within an ion's own shell, which colour many such crystals, are missing. With Pu, spin–orbit coupling could lower the edge by anything from almost nothing to about 1.2 eV, and no value from this spectrum is corrected for that. If p, d or f levels of Pu form a band edge, spin–orbit coupling mixes them, which can brighten a weak or forbidden transition, though not one that parity forbids, and can shrink the spread between polarisations. r²SCAN+rVV10 misplaces the f levels of Pu, so the transitions from or to them are unreliable.", "Spin–orbit coupling, which is left out, splits a partly filled f shell, and may change the gap and this spectrum markedly.", "The onsets share the error of HSE06's gap. We have no test on such magnets, and in our tests on four magnetic dioxides of actinides HSE06 missed the measured gap by 0.3 eV on average.", "Coordinates of k are in the reciprocal axes of the conventional cell.", "The remaining notes are on the crystal's structure and ground state.", "A partly filled 5f shell has several states in r²SCAN, and a calculation can end in one that is up to 0.1 eV per atom above the lowest, with another gap and another ranking of the magnetic orders.", "r²SCAN puts the filled 5f levels of plutonium too high and the empty ones too low, so the real gap may be much wider than r²SCAN's.", "r²SCAN+rVV10 can choose the wrong magnetic order, or give one to a crystal that really has none."], "caution": "The crystal's structure or ground state is in some doubt; see the notes after the results.", "values": {"refractive_index_at_long_wavelengths": 2.37, "electronic_permittivity": 5.64, "refractive_index_at_589_nm": 2.27, "refractive_index_at_589_nm_by_polarisation": {"nearly perpendicular to the bc plane": 2.21, "at 3° from c": 2.28, "along b": 2.33}, "birefringence_at_long_wavelengths": 0.265, "birefringence_at_589_nm": 0.123, "abbe_number": null, "onset_of_direct_absorption_at_1_per_μm_eV": 1.57, "onset_above_band_gap_eV": 0.2, "onset_of_direct_absorption_at_10_per_μm_eV": 1.87, "direct_absorption_at_589_nm_per_μm": 6.5, "efficiency_of_an_ideal_solar_cell_0.5_μm_thick_by_direct_absorption_percent": 26.4}, "structure": {"cell": {"a": 6.853, "b": 4.077, "c": 7.982, "beta": 108}, "sites": [["Rb", "1a", 0, 0, 0], ["Rb", "1e", 0.5, 0.5, 0], ["Cd", "1f", 0, 0.5, 0.5], ["Pu", "1g", 0.5, 0, 0.5], ["S", "2m", 0.2366, 0, 0.6896], ["S", "2n", 0.2789, 0.5, 0.3044]], "relaxed_in": "r²SCAN+rVV10", "starting_structure": "a calculated one from the Alexandria database"}, "ground_state": {"method": "r²SCAN+rVV10", "program": "dft", "energy_above_hull_meV_per_atom": 26, "magnetic_order": "ferromagnetic", "kind_of_order_is_decided_in_this_method": false}, "notes_on_the_results": {"notes": ["Every transition is moved up by 0.70 eV, which makes the least direct gap 1.42 eV, as in HSE06. The band gap in HSE06 is 1.37 eV, and without phonons nothing is absorbed between the two.", "The transition across r²SCAN+rVV10's least direct gap, at the zone-boundary point k = (0, 0.5, 0.5), is forbidden or nearly so: its Kane energy 2|p|²/m is under 0.01 eV. No transition at that point up to 3.0 eV higher has a mean Kane energy of 1 eV.", "Some polarisation reaches 1 per μm at 1.55 eV, and at 1.70 eV all of them do, a spread of 0.15 eV. The first polarisation lies along b and the last at 31° from c, 90° apart.", "Up to 8 eV, the mean ε₂, smoothed by 0.1 eV, has peaks of 2.4 at 1.9 eV, 3.0 at 3.4 eV, 4.7 at 5.8 eV and 5.2 at 6.7 eV.", "Light of 589 nm lies above the direct gap, so the index there is the real part of a complex one, which we haven't tested and which can change fast with the wavelength. The mean index doesn't rise from 656 nm to 486, where it is 2.65 and 2.45, so it has no Abbe number.", "Sunlight (AM1.5G) offers 34.1 mA/cm² above the band gap of 1.37 eV, of which a film 500 nm thick on a mirror, with no reflection at its front, absorbs 26.9. With only the radiative loss of a perfect absorber with that gap, a film's efficiency would be 26.4%.", "The remaining notes are on the crystal's structure and ground state.", "The ground state's moments on plutonium are the spins alone, without the orbital moments that spin–orbit coupling brings. The real moments on plutonium, and their order, may be quite different, or they may vanish.", "The magnetic order is undecided, since the lowest states are too close to rank with confidence."]}, "run_times": {"this_property": ["HSE06 single point with band energies, 2 runs (8 atoms, 45 k-points, bands at 10 k-points, spin-polarised): 4.5 to 5.0 min each on 16 vCPUs (Intel Xeon).", "PBEsol+U single point, 2 runs (8 atoms, 12 k-points, spin-polarised): 8 to 14 s each on 4 vCPUs (Intel Xeon).", "PBEsol+U search for the lowest filling of the orbitals (8 atoms, 12 k-points, spin-polarised, light settings): 91 s on 4 vCPUs (Intel Xeon).", "r²SCAN+rVV10 single point with independent-particle optics, 2 runs (8 atoms, 200 k-points, spin-polarised): 57 s (1 k-point for the optics, 25 empty bands) and 3.1 min (51 empty bands, k·p interpolation between the k-points) on 16 vCPUs (Intel Xeon).", "Together these used 3.8 vCPU-hours."]}}